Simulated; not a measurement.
{"formula": "CrAs", "space_group": "P6_3/mmc", "property": "plasma frequency and Fermi velocity", "method": {"name": "r²SCAN", "program": "The DFT code and BoltzTraP2 26.3.1", "known_error": "In our tests on 28 metals, its plasma frequencies missed the measured ones by 13% in the median and were mostly too high, most of all in the magnets Fe and FeSn, at 1.7 and 2.6 times the measured."}, "notes": ["BoltzTraP2 interpolated the bands from 933 irreducible k-points. The sums over the Fermi surface are at 300 K, without spin–orbit coupling. The plasma frequency is Drude's, unscreened. All electrons are taken to have one mean free path λ, which isn't calculated. Correlations that make electrons heavier are left out.", "These are the figures of the magnetic order that is given, and can change much with that order.", "The remaining notes are on the crystal's structure and ground state.", "r²SCAN can give a metal moments that are too large, or that the real one lacks, and can choose the wrong order.", "r²SCAN's large moments on Cr made several metals' volumes over 5% too large in our tests."], "structure": {"cell": {"a": 3.757, "c": 5.467}, "sites": [["Cr", "2a", 0, 0, 0], ["As", "2c", "1/3", "2/3", 0.25]], "relaxed_in": "r²SCAN", "starting_structure": "a calculated one from the Materials Project"}, "values": {"plasma_frequency_eV": 3.02, "rms_fermi_velocity_1e5_m_per_s": 4.33, "resistivity_times_mean_free_path_1e-16_ohm_m2": 31.1, "lowest_plasma_frequency_eV": 2.74, "highest_plasma_frequency_eV": 3.52, "resistivity_times_mean_free_path_along_best_axis_1e-16_ohm_m2": 22.4, "resistivity_times_mean_free_path_along_worst_axis_1e-16_ohm_m2": 38.5}, "ground_state": {"method": "r²SCAN", "program": "dft", "energy_above_hull_meV_per_atom": 0, "magnetic_order": "antiferromagnetic"}, "notes_on_the_results": {"notes": ["The plasma frequency is 2.74 eV in the ab plane and 3.52 along c, with a root mean square of 3.02. On their own k-mesh, these sums have 0.31 states per eV and atom at the Fermi level.", "The resistivity times λ is 38.5 × 10⁻¹⁶ Ω m² in the ab plane and 22.4 along c, with a harmonic mean of 31.1."]}, "run_times": {"this_property": ["r²SCAN single point with band energies, 5 runs (4 atoms, 3,600 k-points, spin-polarised): from 8 s (bands at 143 k-points) to 22 s (bands at 933 k-points) on 16 vCPUs (AMD EPYC), summing to 75 s.", "BoltzTraP2, band interpolation and Boltzmann transport, 3 runs (4 atoms, 10 bands): from 17 s (352 irreducible k-points) to 20 s (143 irreducible k-points) on 4 vCPUs (AMD EPYC), summing to 55 s.", "Together these used 24 vCPU-minutes."]}}